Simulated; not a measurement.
{"formula": "Ba2AlIr3O12", "space_group": "R-3m", "property": "Bader charges", "method": {"name": "r²SCAN, with Bader's analysis of the density", "program": "our DFT code", "known_error": "In our tests on over 100 crystals, our DFT code's and VASP's mean charges of an element differed by 0.01 e in the median, and by about 0.3 e at most, in perchlorates, where our DFT code's match a calculation with all the electrons."}, "notes": ["Sites are numbered by element in the order of the structure's list, and are given only where an element's atoms differ by 0.05 e or more.", "A Bader charge is not an oxidation state: in a salt it's usually smaller, and in an alloy it also counts how the atoms share the space.", "Our own script averages the atoms' charges, and gives any maximum of the density on a bond between two like atoms of a non-metal or metalloid to those atoms.", "Electrons between the atoms, as in an electride, count as an atom's unless the density has a maximum there.", "The values leave out spin–orbit coupling.", "The remaining notes are on the crystal's structure and ground state.", "Without a U, r²SCAN can turn an insulating oxide or halide with moments into a metal.", "The magnetic orders were compared without spin–orbit coupling, which is strong on Ir, and can change which is lowest.", "r²SCAN can give a metal moments that are too large, or that the real one lacks, and can choose the wrong order."], "caution": "The crystal's structure or ground state is in some doubt; see the notes after the results.", "structure": {"cell": {"a": 7.112, "c": 16.808}, "sites": [["Ba", "6c", 0, 0, 0.3499], ["Al", "3a", 0, 0, 0], ["Ir", "9d", 0.5, 0, 0.5], ["O", "18h", 0.1249, 0.8751, 0.9396], ["O", "18h", 0.1318, 0.8682, 0.2014]], "relaxed_in": "r²SCAN", "starting_structure": "a calculated one from the Alexandria database"}, "values": {"mean_charges_e": {"Ba": 1.69, "Al": 2.6, "Ir": 2.24, "O": -1.06}, "charges_of_unlike_sites_e": {"O1": -1.12, "O2": -1.0}, "mean_basin_volumes_Å3": {"Ba": 27.2, "Al": 3.0, "Ir": 10.8, "O": 13.0}}, "ground_state": {"method": "r²SCAN", "program": "our DFT code", "energy_above_hull_meV_per_atom": 77, "magnetic_order": "antiferromagnetic"}, "notes_on_the_results": {"notes": ["The remaining notes are on the crystal's structure and ground state.", "In its magnetic order, a distortion shifts atoms by up to 0.10 Å, which is averaged out in the structure that is given.", "Spin–orbit coupling takes the ground state's density of states at the Fermi level from 0.11 to 0.19 per eV per atom."]}, "run_times": {"this_property": ["Our DFT code, r²SCAN single point with Bader charges (36 atoms, 256 k-points, spin-polarised): 1.7 min on 16 vCPUs (AMD EPYC)."]}}